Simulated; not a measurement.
{"formula": "ScRhAu2", "space_group": "I4/mmm", "property": "plasma frequency and Fermi velocity", "method": {"name": "r²SCAN", "program": "The DFT code and BoltzTraP2 26.3.1", "known_error": "In our tests on 28 metals, its plasma frequencies missed the measured ones by 13% in the median and were mostly too high, most of all in the magnets Fe and FeSn, at 1.7 and 2.6 times the measured."}, "notes": ["BoltzTraP2 interpolated the bands from 725 irreducible k-points. The sums over the Fermi surface are at 300 K, without spin–orbit coupling. The plasma frequency is Drude's, unscreened. All electrons are taken to have one mean free path λ, which isn't calculated. Correlations that make electrons heavier are left out."], "structure": {"cell": {"a": 3.918, "c": 8.668}, "sites": [["Sc", "2a", 0, 0, 0], ["Rh", "2b", 0, 0, 0.5], ["Au", "4d", 0, 0.5, 0.25]], "relaxed_in": "r²SCAN", "starting_structure": "a calculated one from the Alexandria database"}, "values": {"plasma_frequency_eV": 3.54, "rms_fermi_velocity_1e5_m_per_s": 5.29, "resistivity_times_mean_free_path_1e-16_ohm_m2": 22.6, "lowest_plasma_frequency_eV": 2.94, "highest_plasma_frequency_eV": 4.5, "resistivity_times_mean_free_path_along_best_axis_1e-16_ohm_m2": 14.9, "resistivity_times_mean_free_path_along_worst_axis_1e-16_ohm_m2": 30.3}, "ground_state": {"method": "r²SCAN", "program": "dft", "energy_above_hull_meV_per_atom": 50, "magnetic_order": "none"}, "notes_on_the_results": {"notes": ["The plasma frequency is 2.94 eV in the ab plane and 4.50 along c, with a root mean square of 3.54. On their own k-mesh, these sums have 0.29 states per eV and atom at the Fermi level.", "The resistivity times λ is 30.3 × 10⁻¹⁶ Ω m² in the ab plane and 14.9 along c, with a harmonic mean of 22.6.", "The remaining notes are on the crystal's structure and ground state.", "The crystal lies 50 meV per atom above another structure of this formula, one from OQMD in space group P4/mmm."]}, "run_times": {"this_property": ["r²SCAN single point with band energies, 5 runs (4 atoms, 800 k-points): from 8 s (bands at 114 k-points) to 26 s (bands at 320 k-points) on 4 vCPUs, summing to 76 s.", "BoltzTraP2, band interpolation and Boltzmann transport, 3 runs (4 atoms, 3 bands): from 7 s (114 irreducible k-points) to 11 s (725 irreducible k-points) on 4 vCPUs (AMD EPYC), summing to 29 s.", "Together these used 7.0 vCPU-minutes."]}}